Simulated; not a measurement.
{"formula": "MgBe2Te3", "space_group": "Cc", "property": "large polarons", "method": {"name": "r²SCAN+rVV10, by Fröhlich's model and Feynman's solution of it, from the band masses, the Born charges and the vibrations at Γ, with the response to a field in r²SCAN", "program": "dft", "known_error": "In our tests on six simple semiconductors and halides, the electrons' coupling lay within 20% of the value that follows from measurements in five (listed by Devreese, arXiv:cond-mat/0004497) and was half of it in CuCl (whose measured phonon we took from memory), and holes, edges of d or f bands and compounds of Pb, Bi or Po weren't tested."}, "notes": ["Spin–orbit coupling is left out. Where an edge is made of the levels of Te, other than s levels, it can change that carrier's mass severalfold, and the other values change with the mass.", "Masses are in electron masses, at the polar phonons' energy from each band edge, and α is the Fröhlich coupling. The model leaves out short-range forces, which can trap a carrier whatever its α.", "Here k is in the reciprocal vectors of the cell that is given.", "The remaining notes are on the crystal's structure and ground state.", "The gap in r²SCAN+rVV10 is typically 20 to 30% too narrow, by our tests.", "With spin–orbit coupling a gap in r²SCAN+rVV10 is usually too narrow, so it needn't be nearer the real one than the gap without."], "values": {"electron_frohlich_coupling": 0.401, "electron_polaron_binding_meV": 19, "electron_polaron_mass_m_e": 0.4, "hole_frohlich_coupling": 0.522, "hole_polaron_binding_meV": 25, "hole_polaron_mass_m_e": 0.6, "mean_longitudinal_polar_phonon_meV": 47}, "structure": {"cell": {"a": 7.219, "b": 12.614, "c": 7.152, "beta": 108.58}, "sites": [["Mg", "4a", 0, 0.0862, 0], ["Be", "4a", 0.0011, 0.4165, 0.9937], ["Be", "4a", 0.497, 0.2427, 0.9929], ["Te", "4a", 0.3554, 0.3986, 0.0976], ["Te", "4a", 0.3602, 0.233, 0.6262], ["Te", "4a", 0.4034, 0.08, 0.1295]], "relaxed_in": "r²SCAN+rVV10", "starting_structure": "a calculated one from the Alexandria database"}, "ground_state": {"method": "r²SCAN+rVV10", "program": "dft", "energy_above_hull_meV_per_atom": 45, "magnetic_order": "none"}, "notes_on_the_results": {"notes": ["ε∞ is 6.28 and ε₀ is 8.22, and 1/ε∞ − 1/ε₀, as a mean over directions, is 0.0377. The longitudinal polar modes that screen most lie between 33 and 58 meV.", "Electrons, at the zone-boundary point k = (0, 1, 0): the conductivity mass is 0.37, and α uses ⟨√m⟩² = 0.38. Summed over the polar modes, α is 0.40, and with a mean phonon of 47 meV the length √(ħ/2mω) is 14.7 Å. The polaron is bound by 18.8 meV, and its mass is 0.40.", "Holes, at Γ: the conductivity mass is 0.52, and α uses ⟨√m⟩² = 0.64. Summed over the polar modes, α is 0.52, and with a mean phonon of 47 meV the length √(ħ/2mω) is 11.3 Å. The polaron is bound by 24.6 meV, and its mass is 0.60. With the band's anisotropy, the coupling adds to the polaron's mass, to first order, as α = 0.74 would in a round band. By direction and band, the masses run from about 0.17 to 2.3 or more, so one mass stands for them only roughly.", "Each band within 0.12 eV of an edge is calculated out to 0.4 Å⁻¹ from it, and interpolated smoothly between the calculated directions. The conductivity mass is from the carriers' mean squared speed in those bands, by Boltzmann's weights. Their kT is set to two fifths of the phonons' energy, so that a parabolic band's current would be carried at that energy.", "For the coupling and the range of masses, a band is taken as a parabola in each direction, which understates α and the polaron's mass where it flattens further out. Where it doesn't reach the phonons' energy, the parabola is fitted where it comes nearest to that, and is rough. In the coupling, a split-off band counts by its Boltzmann factor at 300 K, or is left out if it's over 0.04 eV away and flat in some direction. A polaron's mass is the conductivity mass times the factor that Feynman's whole solution gives for the ellipsoid that best fits its band."]}, "run_times": {"this_property": ["r²SCAN+rVV10 finite-difference Γ-point phonons with their ground state (12 atoms, 60 k-points): 3.5 min on 16 vCPUs (AMD EPYC).", "r²SCAN DFPT permittivity and Born charges with their ground state (12 atoms, 60 k-points, further k-points of its own for the field's response): 4 s on one H100 GPU.", "r²SCAN+rVV10 single point with band energies, 2 runs (12 atoms, 36 k-points, bands at 105 k-points): 16 to 32 s each on 16 vCPUs.", "r²SCAN+rVV10 single point with band energies, 4 runs (12 atoms, 36 k-points): from 26 s (bands at 8 k-points) to 2.1 min (bands at 169 k-points) on 4 vCPUs, summing to 3.5 min.", "Together these used 83 vCPU-minutes and 4 s of an H100."]}}